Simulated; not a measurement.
{"material": "amorphous SiO₂/largely crystalline HfO₂ with an oxide layer of Ca, at 3.6×10¹⁴ cations/cm²", "family": "thinner and thicker dipole layers between amorphous silica and largely crystalline hafnia", "design": {"dopant": "Ca", "codopant": null, "share": 50, "cations": 4}, "added_cations_1e14_per_cm2": {"Ca": 3.63}, "method": "Learned potentials made this structure. NEP89 quenched the two films, and PET-MAD relaxed them, and then, with every mass set to 25 u, melted the middle of the stack at 5000 K, held it at 3200 K for 4.5 ps, cooled it to 1400 K in 9 ps and then to 100 K, and relaxed it. r²SCAN at 500 eV (PAW, Γ point, dipole correction) then relaxed it for up to 12 steps, towards 0.12 eV/Å. Atoms tagged 0 stayed where the potentials put them, and those tagged 2 moved as one body. The undoped stacks' and crystalline oxides' values were calculated beforehand in the DFT code, with the same PAW files. A threshold shift is the vacuum step of a blank, which is the same stack with a layer of HfO₂, less this stack's. The blank's layer has as many cations as this one. What HSE06 adds to the blank is taken from a blank with eight. No cell was tested for whether bonds still join the silica to the hafnia.", "check_against_measurements": "At this dose the method failed its check. With La, Al and Y, mean shifts from the blank were 0.165 V off, where predicting no shift gives 0.166, though the three came out in the measured order. From the stack with no layer, which wasn't the check's zero, they were 0.05 V off. The measured values were interpolated or scaled from other doses, and the other elements and quantities are unchecked at this one. No measured shift was compared for Ca.", "limits": "There is no silicon channel, gate metal or fixed charge, and the layer was put at the interface by hand. The potentials have no explicit long-range electrostatics. PET-MAD's energies favour large dipoles more than r²SCAN's do, so it probably exaggerates differences between layers. The slab's free faces can set its gap. The melt's height is fixed by an assumed volume for each oxide, which the added thickness mostly repeats.", "note": "This is one small glass. Its step scatters from glass to glass by 0.6 to 1.2 V, depending on the layer, so only the mean of many is a prediction. A state's shares are as the DFT code divides it among the atoms, and another division would give other shares.", "zero_of_the_shifts": "The blank only adds HfO₂ to HfO₂, which should shift nothing, yet its vacuum step lies 0.21 ± 0.05 V from that of the stack with no layer, for an unknown cause. So the zero of these shifts is unsure by about that much, and those from the blank were mostly more negative than the measured ones.", "threshold_shift_of_all_cells_V": {"mean": -0.455, "standard_error": 0.08, "cells": 128, "mean_from_the_stack_with_no_layer": -0.241}, "r2SCAN": {"vacuum_step_hafnia_less_silica_eV": -2.158, "slab_gap_eV": 3.568, "highest_filled_state_shares": {"O": 0.95, "Si": 0.04, "Hf": 0.0, "Ca": 0.01}, "lowest_empty_state_shares": {"O": 0.39, "Si": 0.0, "Hf": 0.61, "Ca": 0.0}, "threshold_shift_V": 0.264, "largest_force_left_eV_per_angstrom": 0.833, "dopants": {"Ca": {"effective_coordination_number": 4.13, "oxygen_bond_angstrom": 2.36, "share_of_its_oxygens_on_Si": 0.6, "share_of_its_oxygens_on_Hf": 0.47}}, "Si_O_Si_bridges": 43, "oxygens_on_one_Si": 10, "O_O_bonds": 0}, "structure_from_the_learned_potentials": {"cell_angstrom": [10.5, 10.5, 27.0], "elements": "O O O Si O Si O Si O O O Si Si O Si O Si O O Si O O O Si Si O O O Si Si O Si O Si O Si O Si O Si O O Si O Si O O O O Si O O O O O O O O O O Si O Si O Si O O O O O Si O O O O O Hf O Hf Hf Hf Hf O O O O Hf O O Hf O O Hf O O Hf O O Hf O O O Hf O O O O Hf O Hf Hf O O O Hf O Hf O Hf O Hf O O Hf O O O O O O O O O O Hf Hf O Hf O Hf O O Hf O Ca O O O Ca Ca O Ca", "tags": "00010110010111000001011011011100011010101001101101001010110000110101000111112111221121212222221222112111212122122211121211122221211211212212211211111111", "positions_angstrom": [[5.747, 2.725, 7.349], [1.735, 3.892, 5.38], [0.318, 4.396, 7.527], [6.211, 3.142, 8.902], [6.294, 5.914, 7.209], [3.551, 3.974, 10.514], [2.208, 4.018, 9.537], [0.259, 4.372, 5.899], [9.318, 0.576, 5.119], [8.368, 4.244, 11.769], [5.131, 6.697, 5.113], [9.443, 8.367, 10.763], [0.953, 4.851, 8.966], [1.073, 1.018, 11.673], [8.843, 1.992, 5.779], [10.344, 5.91, 5.496], [7.461, 5.685, 8.311], [9.013, 8.357, 5.758], [1.593, 8.544, 7.483], [6.598, 7.993, 10.305], [6.5, 4.325, 5.158], [5.62, 8.918, 9.384], [9.216, 6.898, 11.399], [5.953, 2.95, 5.76], [1.55, 7.92, 8.953], [8.592, 8.604, 14.313], [3.918, 0.04, 8.345], [10.233, 4.836, 10.047], [9.658, 5.3, 11.496], [4.192, 8.952, 8.683], [9.634, 3.344, 5.289], [9.035, 6.769, 5.96], [1.346, 0.962, 8.151], [2.514, 1.602, 12.314], [6.632, 2.485, 12.772], [6.416, 5.857, 5.58], [0.243, 8.36, 9.788], [2.049, 9.017, 6.0], [6.947, 2.281, 10.135], [10.226, 0.905, 8.182], [6.972, 6.529, 9.623], [4.352, 7.884, 7.452], [3.193, 3.701, 6.108], [1.529, 6.344, 8.794], [7.154, 7.902, 14.604], [0.735, 9.336, 5.143], [2.939, 8.45, 9.646], [3.812, 5.201, 11.474], [9.304, 1.963, 7.348], [7.674, 2.693, 11.578], [8.743, 6.346, 7.533], [9.842, 10.011, 7.455], [2.016, 2.326, 13.657], [4.4, 3.028, 5.195], [5.935, 8.038, 11.761], [3.531, 5.275, 6.589], [4.86, 3.736, 9.531], [3.322, 2.54, 11.298], [7.236, 1.981, 5.444], [2.794, 10.474, 6.108], [9.833, 9.723, 5.855], [7.792, 6.409, 5.005], [10.041, 0.72, 11.268], [8.925, 1.664, 11.918], [3.943, 6.858, 6.216], [9.778, 0.873, 9.703], [7.516, 4.09, 8.628], [0.264, 5.373, 12.647], [2.828, 7.73, 5.402], [3.059, 2.506, 7.23], [2.815, 0.906, 7.46], [8.023, 8.826, 10.187], [9.042, 0.337, 17.128], [0.599, 9.792, 14.983], [1.997, 7.652, 14.223], [6.652, 6.462, 14.108], [0.471, 5.466, 21.564], [0.476, 2.39, 16.192], [9.542, 3.867, 16.54], [0.419, 1.182, 17.86], [2.222, 8.13, 20.46], [7.47, 5.467, 21.564], [9.391, 4.906, 14.862], [5.648, 8.014, 18.325], [7.471, 6.719, 19.981], [2.422, 4.965, 14.461], [9.22, 8.13, 20.463], [7.765, 2.948, 16.165], [7.468, 3.995, 20.177], [5.717, 2.879, 20.467], [0.469, 9.245, 20.177], [9.218, 4.319, 21.992], [7.471, 0.214, 21.57], [7.468, 1.468, 19.989], [0.187, 7.446, 16.095], [0.47, 0.213, 21.571], [5.725, 9.567, 21.992], [2.22, 4.317, 21.994], [2.179, 3.251, 15.349], [3.394, 4.555, 17.442], [7.473, 9.248, 20.173], [4.004, 7.461, 16.211], [7.428, 6.71, 17.906], [6.205, 0.298, 17.11], [5.715, 1.511, 21.943], [5.926, 9.04, 14.508], [2.218, 6.759, 21.932], [0.292, 6.52, 17.888], [5.72, 6.762, 21.934], [3.969, 5.466, 21.563], [3.989, 2.719, 17.767], [3.966, 3.993, 20.174], [9.218, 9.565, 21.995], [9.222, 1.509, 21.943], [0.761, 5.981, 14.506], [9.27, 7.935, 18.279], [5.316, 9.169, 16.511], [2.217, 1.507, 21.945], [9.582, 9.201, 16.046], [5.717, 4.321, 21.989], [2.146, 8.669, 16.146], [5.87, 2.766, 18.398], [0.98, 9.847, 17.439], [2.218, 2.876, 20.469], [0.47, 6.718, 19.979], [3.97, 6.719, 19.979], [2.222, 9.564, 21.99], [3.846, 2.382, 15.886], [9.222, 6.76, 21.936], [3.569, 10.007, 16.182], [2.169, 7.459, 18.082], [0.47, 1.466, 19.987], [2.112, 2.325, 18.359], [7.312, 7.95, 16.293], [9.218, 2.878, 20.468], [4.145, 6.339, 17.824], [3.967, 1.468, 19.987], [5.723, 8.13, 20.46], [0.85, 5.019, 16.583], [3.972, 0.214, 21.57], [3.974, 9.246, 20.176], [9.326, 2.612, 18.352], [7.478, 1.661, 17.687], [0.47, 3.993, 20.177], [7.317, 4.256, 14.188], [9.89, 9.631, 11.76], [5.956, 5.519, 17.534], [3.357, 0.253, 12.629], [1.444, 9.435, 12.999], [4.505, 6.619, 12.966], [9.004, 5.386, 17.805], [5.58, 0.065, 12.772]]}, "structure_after_r2SCAN": {"cell_angstrom": [10.5, 10.5, 27.0], "elements": "O O O Si O Si O Si O O O Si Si O Si O Si O O Si O O O Si Si O O O Si Si O Si O Si O Si O Si O Si O O Si O Si O O O O Si O O O O O O O O O O Si O Si O Si O O O O O Si O O O O O Hf O Hf Hf Hf Hf O O O O Hf O O Hf O O Hf O O Hf O O Hf O O O Hf O O O O Hf O Hf Hf O O O Hf O Hf O Hf O Hf O O Hf O O O O O O O O O O Hf Hf O Hf O Hf O O Hf O Ca O O O Ca Ca O Ca", "tags": "00010110010111000001011011011100011010101001101101001010110000110101000111112111221121212222221222112111212122122211121211122221211211212212211211111111", "positions_angstrom": [[5.747, 2.725, 7.349], [1.735, 3.892, 5.38], [0.318, 4.396, 7.527], [6.24, 3.108, 8.893], [6.294, 5.914, 7.209], [3.533, 3.797, 10.455], [2.182, 3.92, 9.498], [0.259, 4.372, 5.899], [9.318, 0.576, 5.119], [8.455, 4.121, 11.672], [5.131, 6.697, 5.113], [9.472, 8.254, 10.754], [0.989, 4.827, 8.929], [1.118, 0.797, 11.61], [8.843, 1.992, 5.779], [10.344, 5.91, 5.496], [7.461, 5.685, 8.311], [9.013, 8.357, 5.758], [1.593, 8.544, 7.483], [6.63, 7.97, 10.282], [6.5, 4.325, 5.158], [5.647, 8.913, 9.381], [9.26, 6.786, 11.406], [5.953, 2.95, 5.76], [1.605, 7.875, 8.935], [8.869, 8.139, 13.965], [3.918, 0.04, 8.345], [10.184, 4.845, 9.881], [9.694, 5.187, 11.374], [4.218, 8.959, 8.675], [9.634, 3.344, 5.289], [9.035, 6.769, 5.96], [1.346, 0.962, 8.151], [2.602, 1.346, 12.152], [6.692, 2.407, 12.697], [6.416, 5.857, 5.58], [0.334, 8.261, 9.856], [2.049, 9.017, 6.0], [7.004, 2.205, 10.069], [10.226, 0.905, 8.182], [6.945, 6.49, 9.63], [4.352, 7.884, 7.452], [3.193, 3.701, 6.108], [1.631, 6.3, 8.769], [7.433, 7.47, 14.282], [0.735, 9.336, 5.143], [2.974, 8.435, 9.643], [3.71, 4.976, 11.488], [9.304, 1.963, 7.348], [7.737, 2.59, 11.51], [8.743, 6.346, 7.533], [9.842, 10.011, 7.455], [2.244, 2.15, 13.476], [4.4, 3.028, 5.195], [6.028, 8.052, 11.762], [3.531, 5.275, 6.589], [4.887, 3.691, 9.517], [3.352, 2.272, 11.07], [7.236, 1.981, 5.444], [2.794, 10.474, 6.108], [9.833, 9.723, 5.855], [7.792, 6.409, 5.005], [10.066, 0.588, 11.257], [8.975, 1.561, 11.912], [3.943, 6.858, 6.216], [9.788, 0.804, 9.699], [7.516, 4.09, 8.628], [0.5, 5.143, 12.318], [2.828, 7.73, 5.402], [3.059, 2.506, 7.23], [2.815, 0.906, 7.46], [8.088, 8.718, 10.104], [9.282, -0.428, 16.699], [0.958, 9.081, 14.679], [2.426, 7.114, 13.832], [6.883, 6.063, 13.795], [0.869, 4.564, 21.112], [0.891, 1.632, 15.804], [9.951, 3.074, 16.074], [0.795, 0.409, 17.409], [2.62, 7.228, 20.008], [7.868, 4.565, 21.112], [9.834, 4.277, 14.544], [6.034, 7.093, 17.922], [7.869, 5.817, 19.529], [2.986, 4.52, 14.416], [9.618, 7.228, 20.01], [8.149, 2.199, 15.772], [7.866, 3.093, 19.724], [6.115, 1.977, 20.014], [0.867, 8.343, 19.725], [9.616, 3.417, 21.54], [7.869, -0.688, 21.118], [7.866, 0.566, 19.537], [0.604, 6.666, 15.682], [0.868, -0.689, 21.119], [6.123, 8.665, 21.54], [2.618, 3.414, 21.542], [2.706, 2.738, 15.294], [4.031, 3.45, 16.971], [7.871, 8.346, 19.721], [4.388, 6.77, 15.797], [7.843, 5.934, 17.439], [6.258, -0.288, 16.963], [6.113, 0.609, 21.491], [6.203, 8.609, 14.401], [2.616, 5.857, 21.48], [0.681, 5.7, 17.473], [6.118, 5.86, 21.482], [4.367, 4.564, 21.11], [4.519, 1.214, 17.206], [4.364, 3.091, 19.722], [9.616, 8.663, 21.543], [9.62, 0.607, 21.491], [1.234, 5.36, 14.127], [9.639, 7.118, 17.832], [5.623, 8.418, 16.338], [2.615, 0.604, 21.493], [9.904, 8.44, 15.742], [6.115, 3.419, 21.536], [2.464, 7.982, 15.814], [6.219, 2.059, 17.948], [1.17, 8.99, 17.095], [2.616, 1.974, 20.017], [0.868, 5.816, 19.527], [4.368, 5.817, 19.527], [2.62, 8.662, 21.538], [4.238, 1.441, 15.312], [9.62, 5.858, 21.484], [3.851, 9.325, 16.353], [2.571, 6.6, 17.64], [0.868, 0.564, 19.535], [2.565, 1.396, 17.835], [7.744, 7.388, 15.98], [9.616, 1.976, 20.016], [4.551, 5.358, 17.249], [4.365, 0.565, 19.535], [6.121, 7.228, 20.008], [1.3, 4.166, 16.357], [4.37, -0.688, 21.118], [4.372, 8.344, 19.724], [9.715, 1.803, 17.92], [7.85, 0.938, 17.287], [0.868, 3.091, 19.725], [7.429, 3.893, 14.214], [9.872, 9.513, 11.757], [6.416, 4.829, 16.697], [3.419, -0.042, 12.4], [1.667, 8.98, 12.594], [4.555, 6.163, 13.085], [9.376, 4.585, 17.368], [5.609, -0.304, 12.694]]}, "run_times": ["melt and quench of 2 cells with the learned potential PET-MAD, 64 runs (152 atoms): 1,801 to 5,402 s each on 4 vCPUs (AMD EPYC, Intel Xeon).", "r²SCAN relaxation, 128 runs (152 atoms): 85 to 883 s each on 16 vCPUs (AMD EPYC, Intel Xeon).", "HSE06 single point, 4 runs (152 atoms): 352 to 643 s each on 16 vCPUs (AMD EPYC, Intel Xeon)."]}